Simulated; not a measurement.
{"property": "hyperfine couplings of a paramagnetic defect, as ESR and ENDOR would see them", "host": "zinc-blende GaAs", "formula": "GaAs", "defect": "Ga on a site of As next to Si on a site of As", "symbol": "Ga_As–Si_As", "charge": 0, "spin_S": "1/2", "method": "Every coupling is calculated by DFT, and not measured, in the plane-wave PAW program VASP 6.6.1 (a patched build), with the tensors as in Szász, Hornos, Marsman and Gali (Phys. Rev. B 88, 075202). Each is under its method's name: the screened hybrid HSE06; DD-PBE0, an unscreened hybrid with a share of 1/ε∞ = 0.086 of exact exchange (with ε∞ from r²SCAN in our DFT code); the meta-GGA r²SCAN; or the GGA PBEsol. With less exact exchange a trapped carrier tends to spread further. The cell has 216 sites, on r²SCAN's lattice from our DFT code, with one mean-value k-point, a cutoff of 280 eV and the PAW files As_GW, Ga_GW and Si_GW. The starting structure and the spin came from an earlier search over sites, shapes and spins, in r²SCAN and HSE06 in our DFT code. HSE06 relaxed it at that spin, aiming at forces under 0.05 eV/Å. Each method was then made self-consistent at that one structure and spin, from HSE06's orbitals. To show the one k-point's error, which is probably smaller in the hybrids, PBEsol was also run on a 2×2×2 Monkhorst–Pack mesh. It leaves out the frozen core's polarisation at As, Ga and Si. No quadrupole coupling is given for Ga, as the field gradient there depends too much on the PAW file or on spin–orbit coupling. The calculation is scalar-relativistic, with no spin–orbit coupling, and so has no g shift and no orbital term. It has no vibrations either. Nuclear spins, moments and abundances are from EasySpin's table, after Stone (IAEA INDC(NDS)-0658 and 0650).", "lab_check": "For nuclei other than transition-metal guests' own, the method passed its check against 73 measured couplings of 45 centres: HSE06's median error in a coupling's size was 7%, with 65 within 30%. DD-PBE0's was 7%, r²SCAN's 10% and PBEsol's 19%. HSE06's median error in 16 measured quadrupole couplings' sizes was 8%, and 58 of 71 centres had the point group of their source's model. Signs weren't checked, and many of the measured values were read from abstracts or from others' tables. Another 8 measured centres have no finished calculation.", "known_error": "In tests in HSE06 on a few centres, the largest coupling of the atom with the most spin changed by up to 7% in a cell twice as large (5 centres, in SiC, AlN, Si₃N₄ and HfO₂), by up to 3% with a higher cutoff and finer grids (9 centres), and by under 1% when relaxed further (10). In the first two of those tests, weaker couplings changed by up to 11% and 6%. All of those were at the Γ point. For five more centres in smaller cells of InGaZnO₄, In₂O₃ and ZnO, three of them at a mean-value point, the higher cutoff and finer grids changed none by over 4%. In narrower gaps the spin reaches further, and the errors are larger: for Se⁺ in Si, in PBEsol, 512 sites on a mesh changed the nearest Si's coupling by about 20%, and a weaker one by over a factor of two. Each PAW file was tested on a few small radicals or free ions, against all-electron X2C in PySCF in the same functional, with the coupling's operator by our own code. Each isotope below has VASP's error in a for the worst test with s-like spin, and for the worst with pure p or d spin, whose a comes from polarisation alone, where there was such a test. Those errors are percentages of the all-electron HSE06 value, and a positive one lies on the side away from zero. With p or d spin, much of r²SCAN's and PBEsol's difference from HSE06 in a is this error in the core's treatment, so b and the atoms' spins compare the functionals more fairly. The field gradients weren't tested in that way. Quadrupole couplings of B, Zn, Ga, Ge and In may be somewhat off. Searching 61 defects again, with three times the random moves, found a lower state at 7 of their 183 stable charges (4%).", "definitions": "Couplings are for H = S·A·I, with the state's whole spin S, and include the sign of the isotope's magnetic moment. The isotropic part a is the contact term. The axial part b is half of the dipolar principal value of largest size, so an axial tensor has a + 2b along its axis and a − b across it. At g = 2, 28.0 MHz splits a line by 1 mT. Vzz is the electric field gradient's principal value of largest size, and η is |Vxx − Vyy|/|Vzz|. In the methods other than HSE06, b and Vzz are from the principal values whose axes lie nearest to HSE06's. An atom's spin is the net spin, in electrons, of all the space that is nearer to it than to any other atom, so a vacancy's is shared among its neighbours. The parts by angular momentum are those within its PAW sphere, which misses much of a diffuse orbital and can take in some of a neighbour's. Places are in Å from the defect's middle. They and the axes are in the Cartesian frame of the primitive cell below. A small v is a vacancy.", "notes": ["Another state, with S = 3/2, was relaxed too, and in HSE06 lies 0.23 eV above this one.", "In PBEsol on the mesh a level is partly filled, or a filled one lies above an empty one, so there the state isn't a gapped ground state at this spin.", "In PBEsol the largest coupling of the atom with the most spin differs between the one k-point and the mesh by 35% of the larger, so the other methods' values may be rough too."], "structure_in_HSE06": {"in_words": "One Ga lies on a 4-fold site of As, with 4 Ga at 2.39 to 3.00 Å. One Si lies on a 4-fold site of As, with 4 Ga at 2.36 to 2.45 Å. Those two atoms are 4.09 Å apart.", "atoms_as_element_x_y_z_spin": ["Ga 0.04 1.43 1.46 0.23", "Si -0.04 -1.43 -1.46 0.01", "Ga -1.72 -0.23 -0.31 0.00", "Ga 1.26 -0.05 -2.91 0.00", "Ga 1.28 -2.86 -0.09 0.00", "Ga 1.32 -0.15 2.72 0.00", "Ga -1.53 -2.80 -2.84 0.00", "Ga -1.65 2.81 2.66 0.10", "Ga 1.28 2.85 -0.20 0.16"]}, "spin_on_all_atoms_by_element": {"HSE06": {"As": 0.41, "Ga": 0.58, "Si": 0.01}, "DD-PBE0": {"As": 0.46, "Ga": 0.54, "Si": 0.01}, "r²SCAN": {"As": 0.45, "Ga": 0.54, "Si": 0.01}, "PBEsol": {"As": 0.49, "Ga": 0.5, "Si": 0.01}, "PBEsol on the mesh": {"As": 0.5, "Ga": 0.49, "Si": 0.01}}, "isotopes": {"⁶⁹Ga": {"I": "3/2", "γ/2π_MHz/T": 10.248, "Q_barn": 0.171, "natural_abundance_percent": 60.108, "tests_on_radicals": {"with s-like spin": {"all_electron_a_in_HSE06_MHz": 1783, "VASP's_error_percent": {"HSE06": 1, "r²SCAN": -4, "PBEsol": 1}}, "with pure p spin": {"all_electron_a_in_HSE06_MHz": -310, "VASP's_error_percent": {"HSE06": 6, "r²SCAN": 39, "PBEsol": 2}}, "VASP's_error_in_b_in_HSE06_percent": 3}}, "²⁹Si": {"I": "1/2", "γ/2π_MHz/T": -8.465, "natural_abundance_percent": 4.6832, "tests_on_radicals": {"with s-like spin": {"all_electron_a_in_HSE06_MHz": -416, "VASP's_error_percent": {"HSE06": 1, "r²SCAN": -5, "PBEsol": 2}}, "with pure p spin": {"all_electron_a_in_HSE06_MHz": -145, "VASP's_error_percent": {"HSE06": 3, "r²SCAN": -15, "PBEsol": 8}}, "VASP's_error_in_b_in_HSE06_percent": -1}}, "⁷⁵As": {"I": "3/2", "γ/2π_MHz/T": 7.315, "Q_barn": 0.314, "natural_abundance_percent": 100.0, "tests_on_radicals": {"with s-like spin": {"all_electron_a_in_HSE06_MHz": 1127, "VASP's_error_percent": {"HSE06": 2, "r²SCAN": -3, "PBEsol": 3}}, "with pure p spin": {"all_electron_a_in_HSE06_MHz": -25.0, "VASP's_error_percent": {"HSE06": 43, "r²SCAN": 218, "PBEsol": -30}}, "VASP's_error_in_b_in_HSE06_percent": 1}}}, "about_the_shells": "No symmetry was imposed on the runs. The approximate point group has those of the crystal's operations that keep the nearby atoms within 0.07 Å (0.2 Å in a flexible network, if its bonds match), and the main spins and their couplings within 15%, in HSE06 or on a mesh if one was run. Spins and tensors are averaged over it, since the supercell and its k-point often have less symmetry than the defect. Where they split like nuclei by more than that, the group found is too low. A shell is the nuclei of one element that lie about as far from the defect's middle and whose principal values match within about 5% of the largest, by symmetry or by chance. Its values are their mean, and its place, neighbours and axis are those of one of them. Only the defect's own atoms, those with the most spin and the most strongly coupled are given, and none that lies nearly as close to the defect's image in the next cell. The values are for one frozen structure, whose spin can be gathered on fewer atoms than ESR finds. A real centre that hops or tunnels between like distortions shows their average, and one on another of the host's sites may differ.", "approximate_point_group": "C1", "shells": [{"nucleus": "⁶⁹Ga", "count": 1, "role": "the defect's own and the one with the most spin in HSE06", "caution": "Some of these results are doubtful; see the notes after them.", "place_Å": "0.04 1.43 1.46", "neighbours": "3 Ga at 2.39 to 2.52 Å", "spin_on_each_atom": {"HSE06": 0.232, "DD-PBE0": 0.2, "r²SCAN": 0.207, "PBEsol": 0.171, "PBEsol on the mesh": 0.167}, "spin_in_its_sphere_in_HSE06": {"s": -0.002, "p": 0.199, "d": 0.01}, "isotropic_a_MHz": {"HSE06": -108, "DD-PBE0": -67.7, "r²SCAN": -132, "PBEsol": -25.1, "PBEsol on the mesh": -22.5}, "axial_b_MHz": {"HSE06": 80.0, "DD-PBE0": 67.6, "r²SCAN": 75.0, "PBEsol": 55.9, "PBEsol on the mesh": 43.1}, "principal_values_in_HSE06_MHz": [-199, -177, 51.9], "axis_of_b_in_HSE06": "-0.68 -0.17 0.71", "notes_on_the_results": {"caution": ["Between the one k-point and the mesh, PBEsol differs by over a third in this shell's largest hyperfine coupling, so every method is rough there."]}}, {"nucleus": "²⁹Si", "count": 1, "role": "the defect's own", "place_Å": "-0.04 -1.43 -1.46", "from_the_nearest_atom_with_the_most_spin_Å": 4.09, "neighbours": "4 Ga at 2.36 to 2.45 Å", "spin_on_each_atom": {"HSE06": 0.005, "DD-PBE0": 0.008, "r²SCAN": 0.008, "PBEsol": 0.01, "PBEsol on the mesh": 0.008}, "spin_in_its_sphere_in_HSE06": {"p": 0.003}, "isotropic_a_MHz": {"HSE06": -0.23, "DD-PBE0": -0.26, "r²SCAN": -1.3, "PBEsol": -0.77, "PBEsol on the mesh": -0.68}, "axial_b_MHz": {"HSE06": -1.25, "DD-PBE0": -1.51, "r²SCAN": -1.44, "PBEsol": -1.7, "PBEsol on the mesh": -0.95}, "principal_values_in_HSE06_MHz": [-2.72, 1.28, 0.76], "axis_of_b_in_HSE06": "-0.64 0.20 0.74"}, {"nucleus": "⁶⁹Ga", "count": 1, "place_Å": "1.28 2.85 -0.20", "from_the_nearest_atom_with_the_most_spin_Å": 2.52, "neighbours": "3 As at 2.43 to 2.47 Å and 1 Ga at 2.52 Å", "spin_on_each_atom": {"HSE06": 0.156, "DD-PBE0": 0.131, "r²SCAN": 0.139, "PBEsol": 0.11, "PBEsol on the mesh": 0.097}, "spin_in_its_sphere_in_HSE06": {"s": 0.015, "p": 0.122, "d": 0.012}, "isotropic_a_MHz": {"HSE06": 183, "DD-PBE0": 169, "r²SCAN": 155, "PBEsol": 166, "PBEsol on the mesh": 138}, "axial_b_MHz": {"HSE06": 51.9, "DD-PBE0": 42.8, "r²SCAN": 47.9, "PBEsol": 34.7, "PBEsol on the mesh": 30.1}, "principal_values_in_HSE06_MHz": [287, 133, 130], "axis_of_b_in_HSE06": "-0.59 -0.55 0.59"}, {"nucleus": "⁶⁹Ga", "count": 1, "place_Å": "-1.65 2.81 2.66", "from_the_nearest_atom_with_the_most_spin_Å": 2.5, "neighbours": "3 As at 2.42 to 2.49 Å and 1 Ga at 2.50 Å", "spin_on_each_atom": {"HSE06": 0.102, "DD-PBE0": 0.088, "r²SCAN": 0.092, "PBEsol": 0.077, "PBEsol on the mesh": 0.068}, "spin_in_its_sphere_in_HSE06": {"s": 0.012, "p": 0.076, "d": 0.008}, "isotropic_a_MHz": {"HSE06": 169, "DD-PBE0": 154, "r²SCAN": 150, "PBEsol": 151, "PBEsol on the mesh": 122}, "axial_b_MHz": {"HSE06": 33.1, "DD-PBE0": 27.9, "r²SCAN": 30.9, "PBEsol": 23.2, "PBEsol on the mesh": 20.0}, "principal_values_in_HSE06_MHz": [235, 137, 134], "axis_of_b_in_HSE06": "0.60 -0.56 -0.57"}, {"nucleus": "⁷⁵As", "count": 1, "place_Å": "2.72 1.37 -1.53", "from_the_nearest_atom_with_the_most_spin_Å": 4.01, "neighbours": "4 Ga at 2.45 to 2.47 Å", "spin_on_each_atom": {"HSE06": 0.065, "DD-PBE0": 0.061, "r²SCAN": 0.062, "PBEsol": 0.057, "PBEsol on the mesh": 0.046}, "spin_in_its_sphere_in_HSE06": {"s": 0.002, "p": 0.036, "d": 0.001}, "isotropic_a_MHz": {"HSE06": 28.8, "DD-PBE0": 23.7, "r²SCAN": 38.0, "PBEsol": 25.5, "PBEsol on the mesh": 22.2}, "axial_b_MHz": {"HSE06": 25.5, "DD-PBE0": 24.2, "r²SCAN": 25.0, "PBEsol": 22.2, "PBEsol on the mesh": 16.6}, "principal_values_in_HSE06_MHz": [79.8, 4.69, 1.82], "axis_of_b_in_HSE06": "0.71 -0.16 -0.69", "quadrupole_coupling_eQVzz/h_MHz": {"HSE06": -30.0, "DD-PBE0": -27.8, "r²SCAN": -27.7, "PBEsol": -25.4, "PBEsol on the mesh": -19.9}, "η_in_HSE06": 0.77}, {"nucleus": "⁷⁵As", "count": 1, "place_Å": "-2.98 1.37 4.15", "from_the_nearest_atom_with_the_most_spin_Å": 4.04, "neighbours": "4 Ga at 2.45 to 2.47 Å", "spin_on_each_atom": {"HSE06": 0.059, "DD-PBE0": 0.057, "r²SCAN": 0.058, "PBEsol": 0.053, "PBEsol on the mesh": 0.043}, "spin_in_its_sphere_in_HSE06": {"s": 0.002, "p": 0.033, "d": 0.001}, "isotropic_a_MHz": {"HSE06": 31.9, "DD-PBE0": 25.4, "r²SCAN": 39.1, "PBEsol": 25.9, "PBEsol on the mesh": 23.8}, "axial_b_MHz": {"HSE06": 23.1, "DD-PBE0": 22.1, "r²SCAN": 22.9, "PBEsol": 20.4, "PBEsol on the mesh": 15.2}, "principal_values_in_HSE06_MHz": [78.2, 9.75, 7.89], "axis_of_b_in_HSE06": "-0.69 -0.24 0.69", "quadrupole_coupling_eQVzz/h_MHz": {"HSE06": 16.6, "DD-PBE0": 14.4, "r²SCAN": 14.5, "PBEsol": 12.2, "PBEsol on the mesh": 11.1}, "η_in_HSE06": 0.74}, {"nucleus": "⁶⁹Ga", "count": 1, "caution": "Some of these results are doubtful; see the notes after them.", "place_Å": "1.32 -0.15 2.72", "from_the_nearest_atom_with_the_most_spin_Å": 2.39, "neighbours": "1 Ga at 2.39 Å and 3 As at 2.43 to 2.49 Å", "spin_on_each_atom": {"HSE06": -0.002, "DD-PBE0": 0.001, "r²SCAN": -0.002, "PBEsol": 0.003, "PBEsol on the mesh": 0.018}, "spin_in_its_sphere_in_HSE06": {"s": -0.004, "p": -0.006, "d": 0.005}, "isotropic_a_MHz": {"HSE06": -68.6, "DD-PBE0": -51.3, "r²SCAN": -48.3, "PBEsol": -37.7, "PBEsol on the mesh": -6.48}, "axial_b_MHz": {"HSE06": -1.09, "DD-PBE0": -0.67, "r²SCAN": -1.19, "PBEsol": -0.56, "PBEsol on the mesh": 5.23}, "principal_values_in_HSE06_MHz": [-70.8, -68.1, -67.1], "axis_of_b_in_HSE06": "0.57 -0.56 0.60", "notes_on_the_results": {"caution": ["Between the one k-point and the mesh, PBEsol differs by over a third in this shell's largest hyperfine coupling, so every method is rough there."]}}, {"nucleus": "⁷⁵As", "count": 1, "place_Å": "2.68 4.19 1.33", "from_the_nearest_atom_with_the_most_spin_Å": 3.82, "neighbours": "4 Ga at 2.46 to 2.48 Å", "spin_on_each_atom": {"HSE06": 0.038, "DD-PBE0": 0.035, "r²SCAN": 0.036, "PBEsol": 0.032, "PBEsol on the mesh": 0.027}, "spin_in_its_sphere_in_HSE06": {"s": 0.001, "p": 0.02, "d": 0.001}, "isotropic_a_MHz": {"HSE06": 24.6, "DD-PBE0": 21.5, "r²SCAN": 31.3, "PBEsol": 21.8, "PBEsol on the mesh": 19.4}, "axial_b_MHz": {"HSE06": 14.7, "DD-PBE0": 13.6, "r²SCAN": 14.2, "PBEsol": 12.2, "PBEsol on the mesh": 9.37}, "principal_values_in_HSE06_MHz": [54.1, 11.2, 8.61], "axis_of_b_in_HSE06": "0.79 0.62 0.01", "quadrupole_coupling_eQVzz/h_MHz": {"HSE06": 27.2, "DD-PBE0": 24.9, "r²SCAN": 24.9, "PBEsol": 22.6, "PBEsol on the mesh": 19.9}, "η_in_HSE06": 0.36}], "agreement_between_methods": {"about": "Each is against HSE06. The overlap is 1 − Σ|s − s′|/Σ(|s| + |s′|) over all atoms, and is 1 where their spins are the same. The counts and the mean are over the shells above that have a principal value of 5 MHz or more in HSE06, and the mean is of the changes' sizes, in the principal value whose axis lies nearest to that of HSE06's largest.", "DD-PBE0": {"overlap_of_the_atoms'_spins": 0.92, "shells_with_the_same_sign_of_a": "7 of 7", "same_strongest_shell": true, "mean_change_in_the_largest_principal_value_percent": 15}, "r²SCAN": {"overlap_of_the_atoms'_spins": 0.94, "shells_with_the_same_sign_of_a": "7 of 7", "same_strongest_shell": true, "mean_change_in_the_largest_principal_value_percent": 13}, "PBEsol": {"overlap_of_the_atoms'_spins": 0.84, "shells_with_the_same_sign_of_a": "7 of 7", "same_strongest_shell": true, "mean_change_in_the_largest_principal_value_percent": 26}}, "host_crystal": {"space_group": "F-43m", "primitive_cell_Å": ["2.8340 -2.8341 0.0000", "-2.8340 0.0000 -2.8340", "2.8340 2.8341 0.0000"], "supercell_matrix": [[3, 6, 3], [3, 0, 3], [3, 0, -3]], "nearest_image_Å": 17}, "run_times": ["a rough start in PBEsol or PBEsol+U, an HSE06 relaxation, and the couplings in HSE06 and then in the three other methods, and in PBEsol on a mesh, in VASP (216 atoms): 6,050 s on 32 vCPUs (AMD EPYC).", "a rough start in PBEsol or PBEsol+U and an HSE06 relaxation of the other state, in VASP (216 atoms): 1,107 s on 32 vCPUs (Intel Xeon)."]}